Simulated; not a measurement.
{"formula": "Li4CaBi2", "space_group": "R-3m", "property": "orbital make-up of the electronic states", "method": {"name": "r²SCAN, with Löwdin's projections of the states", "program": "our DFT code", "known_error": "In our tests on 61 crystals, our DFT code and VASP agreed within 0.05 eV on a centre and 1 point on a share nine times in ten, but another choice of orbitals often changes a share by 10 to 60% of itself, and typically moves a centre by 0.1 eV, or by 0.3 for an early metal's d and 0.7 for a metal's p."}, "notes": ["Our DFT code projects the states on free atoms' orbitals, made orthogonal by Löwdin's method, and our own script averages over energy, so counts and shares are approximate.", "A shell's centre is the mean energy of the middle 80% of its filled states, over all its element's atoms, and its marks are the means around their 10% and 90% points. Its count includes its share of the bonds, so a formally empty shell has one too.", "Energies are from the valence-band top, and states are counted down to −17 eV. A shell may have gaps between its marks, so its centre is a mean and needn't be a level. Weight in a distant band can pull a mark far out, and the centre too.", "The shares of the highest filled and the lowest empty state are means over any states that are degenerate with them. Those within 0.3 eV can differ, since a flatter band nearby can outweigh that state.", "The empty d shell of Ca is projected on for the shares, and not for the counts.", "The d shell of Ca is wide enough to take in part of the neighbours' states, so its weight in the filled states can be too high.", "These states are calculated without spin–orbit coupling, which would split Bi 6p, and could mix or swap the make-up of the band edges.", "The remaining notes are on the crystal's structure and ground state.", "Without spin–orbit coupling, the gap in r²SCAN of a compound of Pb, Bi or Po can be far wider than the real one, as it is in PbTe and Bi₂Te₃.", "With spin–orbit coupling a gap in r²SCAN is usually too narrow, so it needn't be nearer the real one than the gap without."], "caution": "Some of these results are doubtful; see the notes after them.", "structure": {"cell": {"a": 4.763, "c": 24.786}, "sites": [["Li", "6c", 0, 0, 0.1358], ["Li", "6c", 0, 0, 0.4213], ["Ca", "3a", 0, 0, 0], ["Bi", "6c", 0, 0, 0.2528]], "relaxed_in": "r²SCAN", "starting_structure": "a calculated one from the Alexandria database"}, "values": {"filled_shells": {"Bi 6s": {"electrons_per_atom": 1.7, "centre_eV": -10.34, "lower_mark_eV": -10.6, "upper_mark_eV": -9.5}, "Bi 6p": {"electrons_per_atom": 4.9, "centre_eV": -1.77, "lower_mark_eV": -3.0, "upper_mark_eV": -0.8}}, "shares_within_0.3_eV_of_the_valence_band_top_percent": {"Bi 6p": 93, "Ca 3d": 3, "the rest": 4}, "shares_within_0.3_eV_of_the_conduction_band_bottom_percent": {"Ca 3d": 32, "Bi 6p": 3, "Bi 6s": 2, "the rest": 64}, "shares_of_the_highest_filled_state_percent": {"Bi 6p": 98, "the rest": 2}, "shares_of_the_lowest_empty_state_percent": {"Ca 3d": 28, "Bi 6s": 2, "Bi 6p": 1, "the rest": 69}}, "ground_state": {"method": "r²SCAN", "program": "our DFT code", "energy_above_hull_meV_per_atom": 9, "magnetic_order": "none"}, "notes_on_the_results": {"notes": ["The rest of the states lies in shells that aren't named, such as most elements' outer s, or in no orbital, as between the atoms. At the conduction-band bottom it is so large that the named shells are a poor description. Most metals' empty p shells aren't projected on, so their neighbours' counts and shares take in part of that weight."]}, "run_times": {"this_property": ["Our DFT code, r²SCAN single point with density of states, 2 runs (7 atoms, 7×7×7 k-mesh, 14×14×14 k-mesh for the density of states): 11 to 15 s each on 16 vCPUs.", "Of these, the runs added for the analysis of the shells (methods run: r²SCAN) used 2.9 vCPU-minutes.", "Of these, the runs added for the analysis of the band edges (methods run: r²SCAN) used 4.0 vCPU-minutes.", "A calculation may also rest on runs that weren't added for it."]}}